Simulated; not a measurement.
{"formula": "K4MgU3N8", "space_group": "R-3m", "property": "relaxed structure and formation energy", "method": {"name": "r²SCAN", "program": "dft", "known_error": "On compounds of Pa to Cm in our tests, with or without rVV10, it missed over 50 measured formation enthalpies by 0.07 to 0.08 eV per atom and 147 volumes by 2.2% on average. Its competing phases and elements may have used any of our builds. Put on one zero, their energies agreed within 0.13 meV per atom in nine of ten, but about one magnetic run in fifty ended in another state."}, "notes": ["A learned potential took the relaxation's first steps, and DFT finished it. No distortion of lower symmetry was looked for, except any that an order of spins or orbitals brings, so the crystal may be unstable against one.", "The values with spin–orbit coupling rest on a further run, with no atom moved. All the others leave it out. With Pa to Cm we haven't tested the coupling's effect on the formation energy against measurement, and it can differ much between functionals and between programs.", "The hull is built from a list of measured and predicted phases of these elements, in the same method. Most of those were relaxed by a learned potential and then loosely by DFT, which in a few left the potential's cell as it was.", "In our tests the cohesive energies of Th to Cm missed by up to 1 eV per atom.", "A label such as K1 counts that element's sites, in the structure's order.", "The formation energy is relative to bcc K, hcp Mg, α-U and N₂ molecules.", "Our list of phases has no other structure of this formula, so none was compared.", "In our tests against measurement, r²SCAN bound U₂N₃ too strongly, by 0.12 to 0.15 eV per atom, though it had UN's formation energy right.", "Uranium has no stable isotope, so this crystal is radioactive.", "The gap in r²SCAN is typically 20 to 30% too narrow, by our tests.", "With spin–orbit coupling a gap in r²SCAN is usually too narrow, so it needn't be nearer the real one than the gap without."], "caution": "Some of these results are doubtful; see the notes after them.", "values": {"formation_energy_eV_per_atom": -1.06, "energy_above_hull_meV_per_atom": 14, "cohesive_energy_eV_per_atom": 4.8, "band_gap_eV": 1.43, "density_g_per_cm3": 6.4, "volume_Å3_per_atom": 16.33, "magnetic_order": "none", "formation_energy_with_spin_orbit_eV_per_atom": -1.101, "band_gap_with_spin_orbit_eV": 1.05, "dimensions_of_bonding": 3, "is_polar": false, "nearest_neighbours_Å": {"U–N": 2.17, "Mg–N": 2.38, "K–N": 2.82}, "neighbours": {"K1": "6 N at 2.82 Å", "K2": "6 N (2 at 2.90 and 4 at 2.98 Å)", "Mg": "6 N at 2.38 Å [MgN₆ octahedron, angles 77 to 103°]", "U": "6 N (4 at 2.17 and 2 at 2.26 Å), 4 U at 3.46 Å and 2 Mg at 3.46 Å [UN₆ octahedron, angles 77 to 103°]", "N1": "3 U at 2.26 Å and 3 K at 2.90 Å", "N2": "2 U at 2.17 Å, 1 Mg at 2.38 Å and 3 K (1 at 2.82 and 2 at 2.98 Å)"}, "shortest_distances_of_other_pairs_Å": {"K–K": 3.46, "K–Mg": 3.74, "K–U": 3.74}, "lowest_mixture_of_other_formulas": [{"formula": "KUN2", "space_group": "R-3m", "share_of_atoms": 0.667, "formation_energy_eV_per_atom": -1.244, "structure_is_from": "our own calculations"}, {"formula": "Mg3UN4", "space_group": "I4/mmm", "share_of_atoms": 0.167, "formation_energy_eV_per_atom": -1.314, "structure_is_by_analogy": true}, {"formula": "KN2", "space_group": "C2/m", "share_of_atoms": 0.125, "formation_energy_eV_per_atom": -0.21, "structure_is_from": "Alexandria"}, {"formula": "K", "share_of_atoms": 0.042}], "energy_above_that_mixture_meV_per_atom": 14}, "structure": {"cell": {"a": 6.91, "c": 18.956}, "sites": [["K", "3a", 0, 0, 0], ["K", "9e", 0.5, 0, 0], ["Mg", "3b", 0, 0, 0.5], ["U", "9d", 0.5, 0, 0.5], ["N", "6c", 0, 0, 0.2222], ["N", "18h", 0.1535, 0.8465, 0.1129]], "relaxed_in": "r²SCAN", "before_relaxation": {"source": "a calculated one from the Alexandria database", "space_group": "R-3m", "cell": {"a": 6.955, "c": 19.075}, "sites": [["K", "3a", 0, 0, 0], ["K", "9e", 0.5, 0, 0], ["Mg", "3b", 0, 0, 0.5], ["U", "9d", 0.5, 0, 0.5], ["N", "6c", 0, 0, 0.2216], ["N", "18h", 0.1531, 0.8469, 0.1133]]}}, "notes_on_the_results": {"notes": ["Through its 6 N, Mg shares edges with 6 U. Through its 6 N, U shares edges with 2 Mg and 4 U. That count leaves out K.", "No moments survive from a start with parallel spins.", "Whether the band gap is direct is left open, since the calculated cell is nearly 4 copies of a smaller one, whose bands it folds together."]}, "run_times": {"relaxation_and_ground_state": ["The learned potential PET-OMat, first guess at the structure, which DFT may not use (16 atoms): 7 s on 4 vCPUs (Intel Xeon).", "r²SCAN single point, 3 runs (16 atoms): from 8 s (3×3×3 k-mesh) to 19 s (50 k-points, spin-polarised) on 4 vCPUs, summing to 38 s.", "r²SCAN relaxation (16 atoms, 50 k-points, 6 steps): 87 s on 4 vCPUs (Intel Xeon).", "r²SCAN single point with band energies, 2 runs (16 atoms, 50 k-points): 9 s (bands at 33 k-points) and 10 s (bands at 11 k-points) on 4 vCPUs.", "r²SCAN+SOC single point with band energies, 2 runs (16 atoms, 3×3×3 k-mesh): 20 s (bands at 11 k-points) and 20 s (with a search for the band edges over many further k-points) on 16 vCPUs (Intel Xeon).", "Together these used 21 vCPU-minutes."]}}